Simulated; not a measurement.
{"material": "ScAg on CdSe(10-10)", "family": "metallic compounds on III–V and II–VI semiconductors", "design": {"semiconductor": "CdSe", "face": "(10-10)", "contact": "ScAg"}, "name": "ScAg on CdSe(10-10)", "semiconductor": "CdSe", "semiconductor_face": "(10-10)", "contact": "ScAg", "contact_structure": "relaxed from COD 1509537", "contact_space_group": "Pm-3m", "spin": "none, so any magnetic order is left out", "terminating_element": null, "segregated_element": null, "method": "Periodic cells of alternating semiconductor and contact, each with two interfaces and its own orientation of the contact, which takes the strain. The learned potential PET-MAD chose each cell's endings and arrangement. Our DFT code then relaxed all but the semiconductor's middle in r²SCAN (PAW, 480 eV). A barrier joins r²SCAN's Fermi level to the bulk's HSE06 band edges through the electrostatic potential in that middle, with spin–orbit coupling in the valence edge. It and the interface energy are means of the cell's two interfaces. The interface energy is against the bulk semiconductor and the strained contact, whose strain energy is the learned potential's, at the chemical potentials given, which are in the middle of any range that is left free, and against the pure element for any added atoms. That with no reservoir has each cell at the potentials that favour it least, of those that the two crystals allow. A relaxation has settled once its forces are under 0.12 eV/Å and the next step promises under 0.03 eV, or once they are under 0.35 eV/Å and two steps have gained under 0.03 eV.", "check_against_measurements": {"summary": "This method failed its comparison with measurements on such contacts. Against 47 published barriers of cleanly laid contacts on III–V crystals, nearly all pure metals and two on an antimony-covered face, it was 0.30 eV off (root mean square), and 0.19 eV too low on average. The difference between two contacts on one crystal was 0.22 eV off, which is worse than the 0.17 eV of predicting none, though the difference between two semiconductors under one metal did beat that. These compounds, the ordered alloys and interface energies are unchecked. So these values are this method's, and aren't known to be a real contact's.", "properties": {}}, "notes": ["every interface is clean and at 0 K; the search lets the outer 3 to 4 Å of each crystal mix, which for a reactive metal can take up most or all of the contact, as that may be only 11 Å thick", "the search is short and can miss the lowest arrangement, and the barriers have no image lowering or band bending", "the k-mesh is shifted to leave out the zone's centre, so states at a band's very edge aren't sampled; a negative barrier means that the Fermi level lies in the band, and its size is rough", "VASP supplied the band edges' small steps from the k-mesh to the true extrema, and the spin–orbit shift", "the comparison with measurements above has no II–VI crystal; in a separate one, electron barriers on ZnS, ZnTe and CdTe were nearly 0.4 eV too low"], "caution": "Some of these results are doubtful; see the notes after them.", "electron_barrier_eV": -0.26, "hole_barrier_eV": 1.68, "hse06_band_gap_eV": 1.41, "interface_energy_J_per_m2": -1.17, "interface_energy_with_no_reservoir_J_per_m2": -0.57, "values_are": "means over the cells", "cells_without_a_result": 0, "barrier_standard_error_eV": 0.17, "barrier_standard_error_is": "from these cells' scatter", "chemical_potentials_against_the_elements_eV": {"Cd": -0.76, "Se": -0.76, "Sc": -0.29, "Ag": -0.29}, "cells": [{"contact_face": "(111)", "contact_strains_percent": [3.9, -2.2], "area_angstrom2": 61.6, "formula": "Ag18Cd25Sc23Se30", "electron_barrier_eV": -0.43, "hole_barrier_eV": 1.85, "interface_energy_J_per_m2": -1.28, "rough_electron_barriers_at_the_semiconductors_upper_and_lower_faces_from_the_field_in_its_middle_eV": [-0.34, -0.52], "depth_of_the_deepest_atom_whose_bonding_differs_from_the_bulks_angstrom": 4.2, "k_mesh": [4, 4, 1], "largest_force_eV_per_angstrom": 0.073, "relaxation_settled": true, "thickest_mixed_layer_angstrom": 3.7, "contact_atoms": 41, "contact_atoms_over_3.6_angstrom_from_the_semiconductors": 18, "structure_from_the_learned_potential": {"lattice_angstrom": [[4.346, 7.089, 0.0], [-4.346, 7.089, 0.0], [3.046, -0.956, 39.404]], "species": ["Ag", "Ag", "Ag", "Sc", "Sc", "Ag", "Ag", "Ag", "Cd", "Sc", "Se", "Se", "Sc", "Sc", "Cd", "Se", "Sc", "Sc", "Se", "Se", "Se", "Se", "Cd", "Cd", "Cd", "Se", "Cd", "Se", "Cd", "Se", "Cd", "Se", "Cd", "Se", "Cd", "Se", "Cd", "Se", "Cd", "Se", "Cd", "Se", "Cd", "Se", "Cd", "Se", "Cd", "Se", "Cd", "Se", "Cd", "Se", "Cd", "Se", "Cd", "Se", "Cd", "Cd", "Se", "Se", "Se", "Sc", "Cd", "Se", "Se", "Sc", "Sc", "Cd", "Se", "Se", "Sc", "Cd", "Ag", "Ag", "Ag", "Sc", "Sc", "Sc", "Ag", "Ag", "Ag", "Sc", "Sc", "Sc", "Ag", "Ag", "Ag", "Sc", "Sc", "Sc", "Ag", "Ag", "Ag", "Sc", "Sc", "Sc"], "cartesian_positions_angstrom": [[-0.265, 6.237, -16.705], [-0.786, 10.704, -16.49], [3.502, 8.792, -16.819], [0.732, 3.751, -15.423], [-0.306, 8.381, -14.738], [2.325, 10.061, -14.69], [-4.268, 7.447, -14.634], [1.81, 6.336, -14.717], [-1.926, 5.798, -14.526], [-0.27, 11.712, -13.704], [-2.289, 9.832, -13.374], [0.949, 9.456, -12.562], [2.651, 7.499, -12.233], [-2.798, 7.494, -12.061], [0.02, 5.82, -12.358], [-0.187, 12.554, -11.15], [2.287, 11.127, -11.022], [1.909, 3.689, -10.808], [-0.309, 2.081, -10.685], [-1.185, 8.412, -10.276], [-2.209, 4.445, -8.334], [2.085, 4.373, -8.203], [2.146, 6.922, -7.711], [-2.185, 7.119, -8.209], [-0.12, 3.576, -6.887], [0.019, 0.899, -6.92], [0.002, 10.69, -6.913], [-0.025, 8.017, -6.846], [0.0, 14.177, -4.391], [0.0, 11.513, -4.391], [0.0, 7.088, -4.391], [0.0, 4.424, -4.391], [-2.173, 10.633, -3.136], [-2.173, 7.968, -3.136], [2.173, 10.633, -3.136], [2.173, 7.968, -3.136], [-2.173, 7.088, -0.627], [-2.173, 4.424, -0.627], [2.173, 7.088, -0.627], [2.173, 4.424, -0.627], [0.0, 10.633, 0.627], [0.0, 7.968, 0.627], [0.0, 3.544, 0.627], [0.0, 0.879, 0.627], [0.0, 7.088, 3.136], [0.0, 4.424, 3.136], [0.0, 14.177, 3.136], [0.0, 11.513, 3.136], [2.173, 10.633, 4.391], [2.173, 7.968, 4.391], [-2.173, 10.633, 4.391], [-2.173, 7.968, 4.391], [2.288, 7.031, 6.802], [2.244, 4.375, 6.959], [-2.198, 7.058, 6.868], [-2.228, 4.398, 6.965], [0.007, 3.621, 8.131], [0.01, 10.449, 8.198], [0.009, 0.973, 8.07], [0.074, 7.761, 8.118], [0.027, 4.486, 10.744], [0.072, 7.308, 10.715], [3.25, 7.087, 10.303], [-0.124, 10.366, 10.936], [-2.466, 7.184, 11.124], [-2.445, 4.632, 11.971], [2.331, 4.939, 12.13], [0.47, 2.947, 13.342], [0.022, 12.874, 13.536], [0.657, 7.078, 13.299], [-2.108, 7.563, 13.715], [2.19, 9.935, 14.484], [-0.634, 5.264, 14.989], [-0.988, 10.012, 15.071], [3.815, 7.664, 15.309], [0.848, 12.187, 15.958], [0.759, 2.854, 16.211], [0.805, 7.663, 15.92], [-2.056, 7.525, 16.671], [2.253, 5.281, 16.834], [2.212, 9.844, 17.346], [3.763, 7.499, 18.109], [-0.63, 5.261, 17.853], [-0.683, 9.952, 17.97], [0.97, 12.198, 18.963], [0.658, 2.912, 19.11], [0.775, 7.571, 18.903], [2.237, 9.774, 20.102], [-2.107, 7.678, 19.825], [2.366, 5.235, 19.884], [3.8, 7.647, 21.378], [-0.68, 5.19, 20.582], [-0.578, 9.969, 21.042], [1.121, 12.324, 21.924], [0.809, 3.2, 22.106], [0.698, 7.28, 21.962]]}, "structure_relaxed_in_r2scan": {"lattice_angstrom": [[4.346, 7.089, 0.0], [-4.346, 7.089, 0.0], [3.083, -1.017, 39.39]], "species": ["Ag", "Ag", "Ag", "Sc", "Sc", "Ag", "Ag", "Ag", "Cd", "Sc", "Se", "Se", "Sc", "Sc", "Cd", "Se", "Sc", "Sc", "Se", "Se", "Se", "Se", "Cd", "Cd", "Cd", "Se", "Cd", "Se", "Cd", "Se", "Cd", "Se", "Cd", "Se", "Cd", "Se", "Cd", "Se", "Cd", "Se", "Cd", "Se", "Cd", "Se", "Cd", "Se", "Cd", "Se", "Cd", "Se", "Cd", "Se", "Cd", "Se", "Cd", "Se", "Cd", "Cd", "Se", "Se", "Se", "Sc", "Cd", "Se", "Se", "Sc", "Sc", "Cd", "Se", "Se", "Sc", "Cd", "Ag", "Ag", "Ag", "Sc", "Sc", "Sc", "Ag", "Ag", "Ag", "Sc", "Sc", "Sc", "Ag", "Ag", "Ag", "Sc", "Sc", "Sc", "Ag", "Ag", "Ag", "Sc", "Sc", "Sc"], "cartesian_positions_angstrom": [[-0.304, 6.264, -16.691], [-0.729, 10.715, -16.513], [3.57, 8.765, -16.865], [0.817, 3.709, -15.469], [-0.344, 8.412, -14.732], [2.372, 10.077, -14.763], [-4.296, 7.416, -14.642], [1.741, 6.294, -14.666], [-1.91, 5.791, -14.468], [-0.283, 11.704, -13.715], [-2.277, 9.844, -13.339], [1.009, 9.484, -12.636], [2.648, 7.485, -12.242], [-2.838, 7.511, -12.064], [-0.002, 5.888, -12.298], [-0.219, 12.544, -11.123], [2.271, 11.107, -11.047], [1.927, 3.647, -10.805], [-0.312, 2.084, -10.681], [-1.146, 8.396, -10.27], [-2.222, 4.45, -8.32], [2.072, 4.391, -8.18], [2.148, 6.952, -7.758], [-2.174, 7.121, -8.238], [-0.132, 3.576, -6.919], [0.027, 0.9, -6.904], [-0.013, 10.696, -6.948], [-0.021, 8.024, -6.826], [0.0, 14.177, -4.391], [0.0, 11.513, -4.391], [0.0, 7.088, -4.391], [0.0, 4.424, -4.391], [-2.173, 10.633, -3.136], [-2.173, 7.968, -3.136], [2.173, 10.633, -3.136], [2.173, 7.968, -3.136], [-2.173, 7.088, -0.627], [-2.173, 4.424, -0.627], [2.173, 7.088, -0.627], [2.173, 4.424, -0.627], [0.0, 10.633, 0.627], [0.0, 7.968, 0.627], [0.0, 3.544, 0.627], [0.0, 0.879, 0.627], [0.0, 7.088, 3.136], [0.0, 4.424, 3.136], [0.0, 14.177, 3.136], [0.0, 11.513, 3.136], [2.173, 10.633, 4.391], [2.173, 7.968, 4.391], [-2.173, 10.633, 4.391], [-2.173, 7.968, 4.391], [2.27, 7.027, 6.833], [2.25, 4.371, 6.94], [-2.214, 7.059, 6.905], [-2.237, 4.395, 6.947], [0.006, 3.63, 8.149], [0.008, 10.447, 8.237], [-0.012, 0.978, 8.064], [0.059, 7.763, 8.1], [0.028, 4.483, 10.734], [0.053, 7.286, 10.746], [3.254, 7.024, 10.344], [-0.118, 10.36, 10.92], [-2.479, 7.228, 11.107], [-2.476, 4.675, 11.992], [2.305, 4.884, 12.243], [0.313, 2.923, 13.292], [-0.005, 12.935, 13.508], [0.616, 7.109, 13.292], [-2.176, 7.592, 13.726], [2.095, 9.942, 14.453], [-0.703, 5.26, 14.992], [-0.924, 9.983, 15.089], [3.792, 7.742, 15.35], [0.791, 12.225, 15.937], [0.816, 2.912, 16.16], [0.797, 7.62, 15.904], [-2.058, 7.533, 16.671], [2.266, 5.32, 16.942], [2.245, 9.85, 17.287], [3.812, 7.538, 18.12], [-0.667, 5.26, 17.882], [-0.647, 9.937, 17.959], [0.95, 12.188, 18.976], [0.703, 2.934, 19.083], [0.849, 7.55, 18.842], [2.262, 9.806, 20.046], [-2.064, 7.655, 19.792], [2.401, 5.224, 19.901], [3.832, 7.616, 21.282], [-0.655, 5.194, 20.655], [-0.56, 9.977, 20.991], [1.139, 12.279, 21.951], [0.857, 3.107, 22.053], [0.781, 7.332, 21.872]]}}, {"contact_face": "(100)", "contact_strains_percent": [3.8, -4.6], "area_angstrom2": 92.4, "formula": "Ag32Cd39Sc40Se44", "electron_barrier_eV": -0.1, "hole_barrier_eV": 1.51, "interface_energy_J_per_m2": -1.07, "depth_of_the_deepest_atom_whose_bonding_differs_from_the_bulks_angstrom": 4.3, "k_mesh": [4, 2, 1], "largest_force_eV_per_angstrom": 0.08, "relaxation_settled": true, "thickest_mixed_layer_angstrom": 3.1, "contact_atoms": 72, "contact_atoms_over_3.6_angstrom_from_the_semiconductors": 40, "structure_from_the_learned_potential": {"lattice_angstrom": [[0.0, 7.089, 0.0], [-13.038, 0.0, 0.0], [-3.385, 0.153, 41.055]], "species": ["Ag", "Ag", "Ag", "Ag", "Ag", "Ag", "Ag", "Ag", "Cd", "Sc", "Sc", "Sc", "Sc", "Sc", "Sc", "Sc", "Se", "Se", "Se", "Se", "Se", "Se", "Se", "Cd", "Sc", "Cd", "Cd", "Cd", "Se", "Cd", "Se", "Se", "Cd", "Cd", "Se", "Cd", "Se", "Cd", "Se", "Cd", "Se", "Cd", "Se", "Cd", "Se", "Cd", "Se", "Cd", "Se", "Cd", "Se", "Cd", "Se", "Cd", "Se", "Cd", "Se", "Cd", "Se", "Cd", "Se", "Cd", "Se", "Cd", "Se", "Cd", "Se", "Cd", "Se", "Cd", "Se", "Cd", "Se", "Cd", "Se", "Cd", "Se", "Cd", "Se", "Cd", "Se", "Cd", "Cd", "Se", "Se", "Se", "Cd", "Cd", "Cd", "Cd", "Se", "Cd", "Cd", "Se", "Se", "Se", "Se", "Se", "Se", "Sc", "Sc", "Sc", "Sc", "Sc", "Sc", "Sc", "Sc", "Ag", "Ag", "Ag", "Ag", "Ag", "Ag", "Ag", "Ag", "Sc", "Sc", "Sc", "Sc", "Sc", "Sc", "Sc", "Sc", "Ag", "Ag", "Ag", "Ag", "Ag", "Ag", "Ag", "Ag", "Sc", "Sc", "Sc", "Sc", "Sc", "Sc", "Sc", "Sc", "Ag", "Ag", "Ag", "Ag", "Ag", "Ag", "Ag", "Ag", "Sc", "Sc", "Sc", "Sc", "Sc", "Sc", "Sc", "Sc"], "cartesian_positions_angstrom": [[-10.583, 2.754, -15.246], [-7.418, 6.419, -15.336], [-4.01, 2.516, -15.179], [-3.925, 6.455, -15.244], [-10.56, 6.259, -15.256], [-0.871, 2.661, -15.133], [-0.859, 6.373, -15.163], [-7.314, 2.514, -15.18], [-5.734, 4.482, -13.973], [-12.219, 4.571, -13.425], [-8.866, 0.933, -13.426], [-12.206, 1.009, -13.282], [-8.517, 4.696, -13.036], [-5.668, 0.422, -13.135], [-2.788, 4.634, -13.058], [-2.582, 1.033, -12.964], [-10.402, 2.842, -12.466], [-10.53, 6.277, -12.357], [-0.819, 6.309, -12.29], [-0.833, 2.875, -12.246], [-4.431, 2.735, -11.873], [-3.93, 6.384, -11.344], [-7.489, -0.15, -11.289], [-7.754, 2.651, -10.868], [-5.865, 4.823, -10.812], [-11.292, 2.121, -9.898], [-2.287, 2.255, -9.857], [-2.124, -0.027, -8.439], [-6.442, 4.398, -8.222], [-11.031, 7.002, -8.356], [-10.886, 4.361, -8.31], [-2.124, 4.412, -8.247], [-6.549, 6.966, -7.645], [-8.779, 3.565, -6.902], [-8.814, 0.87, -6.948], [-4.224, 3.557, -6.866], [-4.292, 0.876, -6.913], [-13.018, 3.519, -6.87], [-13.098, 0.837, -6.854], [-4.346, 7.088, -4.391], [-4.346, 4.424, -4.391], [-13.038, 7.088, -4.391], [-13.038, 4.424, -4.391], [-8.692, 7.088, -4.391], [-8.692, 4.424, -4.391], [-6.519, 3.544, -3.136], [-6.519, 0.879, -3.136], [-2.173, 3.544, -3.136], [-2.173, 0.879, -3.136], [-10.865, 3.544, -3.136], [-10.865, 0.879, -3.136], [-2.173, 7.088, -0.627], [-2.173, 4.424, -0.627], [-10.865, 7.088, -0.627], [-10.865, 4.424, -0.627], [-6.519, 7.088, -0.627], [-6.519, 4.424, -0.627], [-4.346, 3.544, 0.627], [-4.346, 0.879, 0.627], [-13.038, 3.544, 0.627], [-13.038, 0.879, 0.627], [-8.692, 3.544, 0.627], [-8.692, 0.879, 0.627], [-13.038, 7.088, 3.136], [-13.038, 4.424, 3.136], [-8.692, 7.088, 3.136], [-8.692, 4.424, 3.136], [-4.346, 7.088, 3.136], [-4.346, 4.424, 3.136], [-2.173, 3.544, 4.391], [-2.173, 0.879, 4.391], [-10.865, 3.544, 4.391], [-10.865, 0.879, 4.391], [-6.519, 3.544, 4.391], [-6.519, 0.879, 4.391], [-10.982, 7.143, 6.886], [-10.902, 4.432, 6.896], [-6.541, 7.144, 6.919], [-6.546, 4.45, 6.868], [-2.155, 7.134, 6.926], [-2.077, 4.44, 6.88], [-4.285, 3.493, 7.877], [-8.785, 3.645, 8.214], [-8.77, 0.93, 8.206], [-13.063, 0.86, 8.353], [-4.36, 0.884, 8.264], [0.029, 3.516, 8.409], [0.004, 5.695, 10.02], [-9.226, 6.094, 9.957], [-7.032, 4.376, 10.293], [-4.416, 4.744, 10.354], [-4.249, 0.298, 10.986], [-4.115, 2.866, 12.148], [-10.682, 6.442, 12.304], [-1.182, 6.444, 12.469], [-7.218, 6.479, 12.526], [-10.691, 2.906, 12.574], [-1.139, 2.902, 12.648], [-7.257, 2.899, 12.674], [-12.392, 1.085, 13.55], [-12.383, 4.703, 13.577], [-9.038, 1.092, 13.629], [-9.041, 4.716, 13.667], [-2.658, 1.051, 13.882], [-5.691, 1.077, 13.899], [-5.747, 4.743, 13.956], [-2.578, 4.74, 13.989], [-10.72, 2.879, 15.467], [-4.18, 2.919, 15.586], [-10.724, 6.458, 15.599], [-0.876, 2.832, 15.577], [-4.185, 6.428, 15.708], [-7.472, 2.868, 15.649], [-0.864, 6.5, 15.722], [-7.482, 6.466, 15.729], [-5.814, 1.158, 17.31], [-2.54, 1.16, 17.312], [-12.294, 1.175, 17.271], [-9.108, 1.159, 17.262], [-5.831, 4.641, 17.332], [-2.513, 4.641, 17.32], [-12.318, 4.628, 17.232], [-9.108, 4.637, 17.238], [-7.479, 2.876, 19.076], [-4.175, 2.884, 19.076], [-0.907, 2.868, 19.1], [-10.702, 2.899, 19.102], [-7.476, 6.463, 18.946], [-4.176, 6.457, 18.936], [-0.888, 6.471, 18.96], [-10.715, 6.434, 18.925], [-5.82, 1.087, 20.733], [-2.55, 1.085, 20.791], [-12.322, 1.086, 20.746], [-9.084, 1.072, 20.746], [-5.825, 4.704, 20.729], [-2.553, 4.713, 20.708], [-12.325, 4.704, 20.716], [-9.069, 4.718, 20.7], [-7.444, 2.93, 22.39], [-4.195, 2.952, 22.377], [-0.936, 2.967, 22.403], [-10.685, 2.944, 22.402], [-7.416, 6.392, 22.541], [-4.212, 6.376, 22.491], [-0.921, 6.352, 22.513], [-10.712, 6.368, 22.547], [-5.776, 1.152, 24.113], [-2.56, 1.133, 24.196], [-12.366, 1.144, 24.095], [-9.063, 1.132, 24.125], [-5.839, 4.614, 24.293], [-2.608, 4.643, 24.191], [-12.298, 4.596, 24.252], [-9.038, 4.637, 24.152]]}, "structure_relaxed_in_r2scan": {"lattice_angstrom": [[0.0, 7.089, 0.0], [-13.038, 0.0, 0.0], [-3.375, 0.129, 40.982]], "species": ["Ag", "Ag", "Ag", "Ag", "Ag", "Ag", "Ag", "Ag", "Cd", "Sc", "Sc", "Sc", "Sc", "Sc", "Sc", "Sc", "Se", "Se", "Se", "Se", "Se", "Se", "Se", "Cd", "Sc", "Cd", "Cd", "Cd", "Se", "Cd", "Se", "Se", "Cd", "Cd", "Se", "Cd", "Se", "Cd", "Se", "Cd", "Se", "Cd", "Se", "Cd", "Se", "Cd", "Se", "Cd", "Se", "Cd", "Se", "Cd", "Se", "Cd", "Se", "Cd", "Se", "Cd", "Se", "Cd", "Se", "Cd", "Se", "Cd", "Se", "Cd", "Se", "Cd", "Se", "Cd", "Se", "Cd", "Se", "Cd", "Se", "Cd", "Se", "Cd", "Se", "Cd", "Se", "Cd", "Cd", "Se", "Se", "Se", "Cd", "Cd", "Cd", "Cd", "Se", "Cd", "Cd", "Se", "Se", "Se", "Se", "Se", "Se", "Sc", "Sc", "Sc", "Sc", "Sc", "Sc", "Sc", "Sc", "Ag", "Ag", "Ag", "Ag", "Ag", "Ag", "Ag", "Ag", "Sc", "Sc", "Sc", "Sc", "Sc", "Sc", "Sc", "Sc", "Ag", "Ag", "Ag", "Ag", "Ag", "Ag", "Ag", "Ag", "Sc", "Sc", "Sc", "Sc", "Sc", "Sc", "Sc", "Sc", "Ag", "Ag", "Ag", "Ag", "Ag", "Ag", "Ag", "Ag", "Sc", "Sc", "Sc", "Sc", "Sc", "Sc", "Sc", "Sc"], "cartesian_positions_angstrom": [[-10.586, 2.722, -15.25], [-7.416, 6.432, -15.354], [-4.043, 2.541, -15.138], [-3.956, 6.456, -15.256], [-10.577, 6.33, -15.271], [-0.901, 2.693, -15.116], [-0.884, 6.371, -15.186], [-7.313, 2.519, -15.142], [-5.771, 4.512, -13.96], [-12.189, 4.568, -13.468], [-8.905, 0.918, -13.465], [-12.209, 0.996, -13.345], [-8.562, 4.707, -13.128], [-5.699, 0.511, -13.199], [-2.734, 4.612, -13.139], [-2.538, 1.036, -13.072], [-10.39, 2.831, -12.421], [-10.545, 6.274, -12.323], [-0.808, 6.294, -12.301], [-0.802, 2.858, -12.184], [-4.405, 2.74, -11.869], [-3.96, 6.376, -11.503], [-7.498, -0.13, -11.323], [-7.761, 2.647, -10.865], [-5.872, 4.845, -10.85], [-11.202, 2.133, -9.874], [-2.316, 2.222, -9.881], [-2.095, -0.016, -8.421], [-6.45, 4.42, -8.234], [-11.029, 7.024, -8.355], [-10.891, 4.388, -8.301], [-2.135, 4.415, -8.277], [-6.542, 6.966, -7.591], [-8.771, 3.578, -6.927], [-8.799, 0.888, -6.911], [-4.233, 3.572, -6.893], [-4.29, 0.889, -6.896], [-13.028, 3.524, -6.897], [-13.086, 0.855, -6.824], [-4.346, 7.088, -4.391], [-4.346, 4.424, -4.391], [-13.038, 7.088, -4.391], [-13.038, 4.424, -4.391], [-8.692, 7.088, -4.391], [-8.692, 4.424, -4.391], [-6.519, 3.544, -3.136], [-6.519, 0.879, -3.136], [-2.173, 3.544, -3.136], [-2.173, 0.879, -3.136], [-10.865, 3.544, -3.136], [-10.865, 0.879, -3.136], [-2.173, 7.088, -0.627], [-2.173, 4.424, -0.627], [-10.865, 7.088, -0.627], [-10.865, 4.424, -0.627], [-6.519, 7.088, -0.627], [-6.519, 4.424, -0.627], [-4.346, 3.544, 0.627], [-4.346, 0.879, 0.627], [-13.038, 3.544, 0.627], [-13.038, 0.879, 0.627], [-8.692, 3.544, 0.627], [-8.692, 0.879, 0.627], [-13.038, 7.088, 3.136], [-13.038, 4.424, 3.136], [-8.692, 7.088, 3.136], [-8.692, 4.424, 3.136], [-4.346, 7.088, 3.136], [-4.346, 4.424, 3.136], [-2.173, 3.544, 4.391], [-2.173, 0.879, 4.391], [-10.865, 3.544, 4.391], [-10.865, 0.879, 4.391], [-6.519, 3.544, 4.391], [-6.519, 0.879, 4.391], [-10.974, 7.156, 6.907], [-10.894, 4.449, 6.876], [-6.52, 7.147, 6.937], [-6.526, 4.453, 6.859], [-2.162, 7.139, 6.947], [-2.073, 4.451, 6.861], [-4.264, 3.501, 7.905], [-8.776, 3.658, 8.197], [-8.75, 0.933, 8.221], [-13.059, 0.866, 8.367], [-4.354, 0.888, 8.28], [0.035, 3.529, 8.424], [0.001, 5.693, 10.028], [-9.24, 6.072, 9.968], [-7.041, 4.374, 10.31], [-4.424, 4.707, 10.377], [-4.249, 0.268, 11.052], [-4.126, 2.838, 12.191], [-10.677, 6.424, 12.309], [-1.175, 6.439, 12.447], [-7.232, 6.456, 12.507], [-10.701, 2.888, 12.641], [-1.135, 2.899, 12.621], [-7.259, 2.892, 12.641], [-12.383, 1.071, 13.63], [-12.362, 4.702, 13.654], [-9.053, 1.074, 13.68], [-9.065, 4.708, 13.721], [-2.58, 1.064, 13.937], [-5.764, 1.076, 13.951], [-5.815, 4.733, 13.998], [-2.518, 4.73, 14.002], [-10.728, 2.88, 15.532], [-4.172, 2.916, 15.558], [-10.726, 6.458, 15.654], [-0.85, 2.848, 15.628], [-4.18, 6.429, 15.653], [-7.485, 2.864, 15.682], [-0.846, 6.487, 15.765], [-7.505, 6.468, 15.772], [-5.802, 1.165, 17.318], [-2.547, 1.167, 17.326], [-12.304, 1.168, 17.29], [-9.105, 1.156, 17.273], [-5.809, 4.638, 17.333], [-2.532, 4.641, 17.327], [-12.322, 4.63, 17.254], [-9.099, 4.638, 17.256], [-7.466, 2.882, 19.08], [-4.176, 2.875, 19.124], [-0.909, 2.876, 19.106], [-10.693, 2.901, 19.101], [-7.466, 6.456, 18.926], [-4.174, 6.461, 18.94], [-0.902, 6.463, 18.966], [-10.705, 6.432, 18.888], [-5.821, 1.084, 20.722], [-2.551, 1.085, 20.769], [-12.318, 1.081, 20.718], [-9.079, 1.065, 20.718], [-5.821, 4.702, 20.716], [-2.557, 4.703, 20.698], [-12.318, 4.706, 20.702], [-9.067, 4.726, 20.691], [-7.44, 2.919, 22.344], [-4.19, 2.942, 22.348], [-0.94, 2.958, 22.337], [-10.689, 2.937, 22.377], [-7.395, 6.398, 22.531], [-4.202, 6.377, 22.493], [-0.94, 6.355, 22.45], [-10.718, 6.374, 22.536], [-5.793, 1.158, 24.109], [-2.569, 1.146, 24.163], [-12.355, 1.142, 24.043], [-9.067, 1.134, 24.074], [-5.854, 4.597, 24.242], [-2.597, 4.627, 24.162], [-12.31, 4.598, 24.2], [-9.055, 4.642, 24.096]]}}], "notes_on_the_results": {"notes": ["in cells 1 and 2 the two interfaces together are rich in the semiconductor's anions, as the search could choose among a face's endings and add atoms; a real contact with fewer to draw on could have another barrier", "at electron barriers under 0.16 eV the Fermi level is inside r²SCAN's own conduction band, whose electrons may hold the barrier up", "in all of its cells the two crystals have mixed, so the interface isn't abrupt: the barrier there is that of the mixed layer found, and not of the contact's own crystal and face, and the interface energy includes the heat of that reaction, as far as this thin cell and short search let it go", "the search could add or remove atoms at the chemical potentials given, as if from a reservoir, and the interface energy includes what that gained; had the two crystals been their only source, with pure elements left over, the same cells would give −0.57 J/m², or less if those elements reacted in turn", "the calculated gap is 0.2 to 0.4 eV narrower than the measured one"]}, "run_times": ["structure search with the learned potential PET-MAD, 2 runs (96 to 155 atoms): 683 to 816 s each on 16 vCPUs (AMD EPYC).", "r²SCAN relaxation in our DFT code, 2 runs (96 to 155 atoms): 124 to 235 s each on 16 vCPUs (AMD EPYC, Intel Xeon).", "r²SCAN single point in our DFT code (96 atoms): 461 s on 16 vCPUs (AMD EPYC).", "r²SCAN single point in our DFT code (155 atoms): 121 s on 60 vCPUs (AMD EPYC)."]}